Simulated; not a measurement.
{"formula": "TlBe2(BO3)F2", "space_group": "R32", "property": "refractive index and optical absorption", "method": {"name": "r²SCAN with spin–orbit coupling, by independent particles, with the shift that would give HSE06's gap without the coupling, and without excitons, local fields or phonons", "program": "dft", "known_error": "In our tests it missed 15 measured gaps of compounds of Tl, Pb or Bi by 0.4 eV on average, mostly too low, and eight refractive indices were 4% too high."}, "notes": ["Each transition is smeared by 0.1 eV, which limits how well an onset is placed.", "In our tests on five halides of Tl or Pb, HSE06's gap with the coupling was 0.4 to 1.0 eV narrower than the measured one.", "The remaining notes are on the crystal's structure and ground state.", "The gap in r²SCAN is typically 20 to 30% too narrow, by our tests.", "With spin–orbit coupling a gap in r²SCAN is usually too narrow, so it needn't be nearer the real one than the gap without."], "structure": {"cell": {"a": 4.439, "c": 19.669}, "sites": [["Tl", "3a", 0, 0, 0], ["Be", "6c", 0, 0, 0.195], ["B", "3b", 0, 0, 0.5], ["O", "9e", 0.3088, 0, 0.5], ["F", "6c", 0, 0, 0.273]], "relaxed_in": "r²SCAN", "starting_structure": "a measured one from the Crystallography Open Database"}, "values": {"refractive_index_at_long_wavelengths": 1.65, "electronic_permittivity": 2.74, "refractive_index_at_589_nm": 1.68, "refractive_index_at_589_nm_by_polarisation": {"across c": 1.69, "along c": 1.66}, "birefringence_at_long_wavelengths": 0.029, "birefringence_at_589_nm": 0.029, "abbe_number": 44, "onset_of_direct_absorption_at_1_per_μm_eV": 6.28, "onset_above_band_gap_eV": 0.89, "onset_of_direct_absorption_at_10_per_μm_eV": 6.33, "direct_absorption_at_589_nm_per_μm": 0, "efficiency_of_an_ideal_solar_cell_0.5_μm_thick_by_direct_absorption_percent": 0.0}, "ground_state": {"method": "r²SCAN", "program": "dft", "energy_above_hull_meV_per_atom": 0, "magnetic_order": "none"}, "notes_on_the_results": {"notes": ["Every transition is moved up by 1.00 eV, which without the coupling would make the least direct gap 6.48 eV, as in HSE06. The coupling narrows r²SCAN's least direct gap by 0.19 eV, to 5.28 eV, which the shift makes 6.28 eV. It narrows r²SCAN's band gap by 0.19 eV, and the same change turns the 5.58 eV in HSE06 into 5.39 eV.", "All polarisations reach 1 per μm together, at 6.28 eV.", "Up to 13 eV, the mean ε₂, smoothed, has 5 peaks, of which the lowest in energy and the most prominent are 4.8 at 6.6 eV, 4.2 at 7.8 eV, 2.2 at 8.8 eV and 2.8 at 9.7 eV.", "Without the coupling, by the same functional and shift, absorption would reach 1 per μm at 6.48 eV, which is 0.90 eV above its band gap of 5.58 eV; the spread between polarisations would be 0.11 eV; the index at 589 nm would be 1.67; the Abbe number would be 47.0; a film's efficiency would be 0.0%."]}, "run_times": {"this_property": ["r²SCAN single point, 2 runs (9 atoms): 4 s (108 k-points) and 6 s (392 k-points) on 4 vCPUs (AMD EPYC).", "HSE06 single point with band energies (9 atoms, 49 k-points, bands at 6 k-points): 11 s on 16 vCPUs (AMD EPYC).", "r²SCAN+SOC single point with band energies (9 atoms, 108 k-points, with a search for the band edges over many further k-points): 8 s on 16 vCPUs (AMD EPYC).", "r²SCAN+SOC single point with independent-particle optics (9 atoms, 196 k-points, 24,500-point k-mesh for the optics, 52 empty bands): 12 min on 32 vCPUs (AMD EPYC).", "r²SCAN single point with independent-particle optics (9 atoms, 196 k-points, 24,500-point k-mesh for the optics, 26 empty bands): 2.4 min on 16 vCPUs (AMD EPYC).", "r²SCAN single point with independent-particle optics (9 atoms, 196 k-points, 26 empty bands): 2.0 min on 4 vCPUs (AMD EPYC).", "Together these used 7.2 vCPU-hours."]}}